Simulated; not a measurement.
{"material": "A free film of tetragonal (P4₂/nmc) HfO2 with (001) faces, 6 layers of cations thick, at its crystal's own lattice, with 1 × (HCl taken up) on each face of the cell", "series": ["A free film of tetragonal (P4₂/nmc) HfO2 with (001) faces, 6 layers of cations thick, at its crystal's own lattice, with both faces ended alike. What changes is the ending.", "A free film of HfO2 with faces that come from the fluorite cube's {100}, 6 layers of cations thick, at its crystal's own lattice, with 1 × (HCl taken up) on each face of the cell. What changes is the phase and its face.", "A free film of a compound in the phase tetragonal (P4₂/nmc) with (001) faces, 6 layers of cations thick, at its crystal's own lattice, with 1 × (HCl taken up) on each face of the cell. What changes is the compound.", "A free film of tetragonal (P4₂/nmc) HfO2 with (001) faces, 6 layers of cations thick, at its crystal's own lattice, with n × (HCl taken up) on each face of the cell. What changes is the number n."], "method": "Plane-wave PAW DFT in VASP 6.6.1, with static nuclei and a 600 eV cutoff, on a neutral periodic film of Hf12O24Cl2H2 with 14 Å of vacuum and a dipole correction. It was cut from the crystal's r²SCAN+rVV10 structure (indexed on a cell of 3.565, 3.565 and 5.157 Å at 90.0°, 90.0° and 90.0°), with a face of 5.042 × 5.042 Å at 90.0°. Energies are on a 2×2 k-mesh that is shifted off Γ. Levels are on a 2×2 one with Γ, which can miss a band's edge, and so are HSE06's energies, as differences from r²SCAN+rVV10's. One-shot HSE06 is HSE06's energy and levels on r²SCAN+rVV10's orbitals, without self-consistency. There is no vibrational energy, substrate or electrode. The learned potential PET-MAD, with an electrostatic term of ours, relaxed 423 arrangements of a face on 1 cut of the crystal, with the inside held, and then 59 whole films. It also relaxed 2 starts made from the forms that like films take at another thickness or strain, in a smaller cell or in a like compound. This film comes from such a start. With steps from PET-MAD, r²SCAN+rVV10 relaxed 6 structures, and this is the lowest. The others ended +0.08, +0.60, +0.65, +0.65 and +0.80 eV from it. One that only DFT keeps may have little or no barrier against leaving its phase. No larger cell was searched, and no other phase unless this film or a like one fell into it. Every atom was free, with no symmetry. The other functionals' values are single points on that structure and on its crystal's. By our own marks, a film keeps its phase if at most a twentieth of its middle layers' bonds break, as few are new, and as vectors they lie within 0.3 Å of the crystal's on average, and keep 40% of the differences between their lengths. A bond that moves by over 1.2 Å counts as broken.", "known_errors": ["We have no measured energy for this sort of ending.", "The crystals' ionisation energies in HSE06, one-shot or self-consistent, against 9 from photoemission on oxides and GaN: 7% off on average (our mark is 10%), and 3 are too large in size; the changes between them are 71% off (mark 50%), and 24 of 27 go the right way. This missed our marks.", "A search with twice the effort, from another seed, found a lower form, by over 0.02 J/m², in 3 of 34 films with an ending or moved ions that keep their phase. The largest gain was 0.09 J/m², or 8% of their mean surface energy.", "The records give the forms so found, but a film with no such start may have missed as much.", "With hydrogen on the faces, the levels depend on which of several nearly tied arrangements is lowest. In 33 of our first 94 watered films with several forms, those within 0.1 eV of each other differed by over 0.5 eV in the vacuum's step, and by up to 1.9 eV, or 30% of an ionisation energy.", "In PBEsol, Quantum ESPRESSO's energies for each area differ from VASP's by 1.1% on average, in 82 of our bare films.", "On average over the 348 of our bare HfO2 films that had both, one-shot HSE06 differs from self-consistent HSE06 by 0.3% in the energy for each area, +0.05 eV (+0.6%) in the ionisation energy and +0.13 eV (+2.5%) in the gap.", "Another code, our DFT code, with its own PAW files, puts the polar, antipolar and tetragonal crystals' r²SCAN+rVV10 energies over the monoclinic's within 2.1 meV per cation of VASP's, and within 3.5%."], "doubts": ["Some of these results are doubtful; see the notes after them."], "thickness_at_the_crystal's_density_nm": 1.55, "r²SCAN+rVV10_phase": "Of the 48 bonds that its middle has as cut, it has broken 6, and it has made 0 new. As vectors they lie 0.69 Å from the crystal's, and have 173% of the differences between their lengths. The coordination there is 6.7. So it has left its phase, as it was cut. Of the compound's crystals that we calculated, each turned and strained to fit, the nearest to its middle is monoclinic (P2₁/c), with the atoms a root-mean-square 0.03 Å off, and the next is non-polar orthorhombic (Pbcn), at 0.41 Å.", "energies": {"about": "The film's energy over that of its crystal and the gases, for the area of its two faces, so it's their mean. The cell takes up 2 HCl, as free molecules at 0 K.", "excess_energy_J_per_m2": {"r²SCAN+rVV10": 0.362, "r²SCAN": 0.17, "PBEsol": 0.168, "LDA": 0.199, "one-shot HSE06": 0.053, "HSE06": 0.049, "spread_as_percent_of_the_main_value": 86}, "the_compound's_usual_phase": "monoclinic (P2₁/c)", "the_film's_energy_over_that_phase's_crystal_and_the_gases_meV_per_cation": {"r²SCAN+rVV10": 223.6, "r²SCAN": 192.4, "PBEsol": 179.2, "LDA": 167.1, "one-shot HSE06": 169.6, "HSE06": 167.7}, "its_own_crystal's_part_of_that_meV_per_cation": {"r²SCAN+rVV10": 127.8, "r²SCAN": 147.5, "PBEsol": 134.8, "LDA": 114.6, "one-shot HSE06": 155.5, "HSE06": 154.7}, "coverage": "3.93 × (HCl taken up) per nm²", "energy_of_the_change_from_the_bare_film_eV": {"for": "each (HCl taken up)", "r²SCAN+rVV10": -2.241, "r²SCAN": -2.088, "PBEsol": -2.024, "LDA": -2.459, "one-shot HSE06": -2.03, "HSE06": -2.031, "methods_agree_on_the_sign": "yes"}}, "r²SCAN+rVV10_stress": {"about": "The film's stress beyond its crystal's, as the mean of its two faces. It's positive where a face would shrink, and x is along the cell's first axis.", "excess_stress_N_per_m": {"xx": -3.96, "yy": -9.12, "xy": -1.91}}, "levels_eV": {"the_top's_vacuum_over_the_bottom's": {"r²SCAN+rVV10": 0.0, "r²SCAN": 0.0, "PBEsol": 0.0, "LDA": 0.0, "HSE06": 0.0}, "about_the_edges": "Against the vacuum beside each face. The film's own edges are its last filled and first empty levels, wherever in the film they lie.", "the_film's_own_edges": {"r²SCAN+rVV10": {"top": {"ionisation_energy": 7.76, "electron_affinity": 3.61}, "bottom": {"ionisation_energy": 7.76, "electron_affinity": 3.61}, "gap": 4.15}, "one-shot HSE06": {"top": {"ionisation_energy": 8.47, "electron_affinity": 3.15}, "bottom": {"ionisation_energy": 8.47, "electron_affinity": 3.14}, "gap": 5.32}, "HSE06": {"top": {"ionisation_energy": 8.43, "electron_affinity": 3.25}, "bottom": {"ionisation_energy": 8.43, "electron_affinity": 3.25}, "gap": 5.18}}}, "r²SCAN+rVV10_structure": {"about": "Coordinations are Hoppe's effective ones, with their weighted bond lengths. An anion's charge is Bader's, with its hydrogens'. A face's anions are those down to 1.2 Å under its outer layer of cations.", "space_group_within_0.05_A": "P-1", "its_cut_leaves_two_like_faces": true, "the_crystal": {"coordination": 6.8, "bond_A": 2.143, "bader_charge_e": 2.67, "anions": ["8 O on 4 cations at 2.21 Å, -1.33 e"]}, "layers_of_cations_from_the_top": {"coordination": [5.5, 6.6, 6.7, 6.7, 6.6, 5.5], "bond_A": [2.091, 2.106, 2.107, 2.107, 2.106, 2.091], "bader_charge_e": [2.6, 2.64, 2.65, 2.64, 2.64, 2.6]}, "spacings_between_them_A": [2.619, 2.64, 2.636, 2.64, 2.619], "their_changes_from_the_crystal's_percent": [1.6, 2.4, 2.2, 2.4, 1.6], "each_face's_anions_and_any_foreign_ones_inside": {"top": ["1 Cl on 1 cation at 2.44 Å, -0.68 e", "1 O on 2 cations at 1.96 Å, -1.25 e", "1 O on 3 cations at 2.04 Å, -1.28 e", "1 O on 4 cations at 2.19 Å, -1.35 e", "1 OH on 2 cations at 2.11 Å, -0.66 e"], "bottom": ["1 Cl on 1 cation at 2.44 Å, -0.68 e", "1 O on 2 cations at 1.96 Å, -1.25 e", "1 O on 3 cations at 2.04 Å, -1.28 e", "1 O on 4 cations at 2.19 Å, -1.35 e", "1 OH on 2 cations at 2.11 Å, -0.66 e"]}, "cell_A": [[5.042, 0.0, 0.0], [0.0, 5.042, 0.0], [0.0, 0.0, 32.0]], "fractional_positions": {"Cl": "0.1909 0.3396 0.7817; 0.3081 0.6604 0.2182", "H": "0.0501 0.8704 0.7697; 0.4516 0.1333 0.2302", "O": "0.0313 0.8258 0.7405; 0.6408 0.3599 0.7190; 0.4920 0.8337 0.6904; 0.1472 0.2552 0.6710; 0.0387 0.7377 0.6609; 0.6914 0.1553 0.6372; 0.5675 0.6613 0.6081; 0.2199 0.2425 0.5866; 0.1152 0.7585 0.5788; 0.7686 0.3397 0.5563; 0.6499 0.8373 0.5258; 0.3023 0.2579 0.5036; 0.1968 0.7421 0.4964; 0.8491 0.1627 0.4742; 0.7305 0.6603 0.4437; 0.3839 0.2416 0.4212; 0.2792 0.7575 0.4134; 0.9316 0.3387 0.3919; 0.8077 0.8447 0.3628; 0.4604 0.2623 0.3391; 0.3520 0.7449 0.3290; 0.0072 0.1662 0.3096; 0.8583 0.6402 0.2810; 0.4684 0.1748 0.2595", "Hf": "0.2853 0.5287 0.7133; 0.8177 0.0467 0.6978; 0.3393 0.9561 0.6305; 0.9109 0.4619 0.6169; 0.4243 0.5401 0.5480; 0.9924 0.0414 0.5343; 0.5066 0.9586 0.4657; 0.0748 0.4599 0.4519; 0.5882 0.5381 0.3831; 0.1598 0.0439 0.3695; 0.6814 0.9534 0.3021; 0.2138 0.4713 0.2867"}}, "notes_on_the_results": {"doubts": ["This film has left the phase that it was cut from, so its values are those of the lowest form that was found, and its energy for each area isn't that phase's surface energy. ", "The bare film that its change counts from is only metastable, 0.19 J/m² over one that has left the phase, in r²SCAN+rVV10."]}, "run_times": ["a crystal's r²SCAN+rVV10 relaxation in VASP, with steps from PET-MAD, 6 runs (12 atoms): 264 to 519 s each on 8 vCPUs (AMD EPYC).", "a search of the faces with the learned potential PET-MAD, 5 runs (36 to 40 atoms): 180 to 396 s each on 16 vCPUs (AMD EPYC, Intel Xeon).", "a film's r²SCAN+rVV10 relaxation in VASP, with steps from PET-MAD, 9 runs (36 to 40 atoms): 485 to 2,248 s each on 16 vCPUs (AMD EPYC, Intel Xeon).", "relaxations with the learned potential PET-MAD, 4 runs (36 to 40 atoms): 33 to 46 s each on 8 vCPUs (AMD EPYC, Intel Xeon).", "a film's single points in VASP, in r²SCAN+rVV10, r²SCAN, PBEsol and the LDA, with Bader's charges by critic2, 2 runs (36 to 40 atoms): 533 to 1,182 s each on 16 vCPUs (AMD EPYC).", "a film's one-shot HSE06 single point in VASP, after one in r²SCAN+rVV10, 2 runs (36 to 40 atoms): 317 to 451 s each on 16 vCPUs (AMD EPYC, Intel Xeon).", "a film's HSE06 single point in VASP, after one in r²SCAN+rVV10, 2 runs (36 to 40 atoms): 1,336 to 2,729 s each on 32 vCPUs (AMD EPYC, Intel Xeon).", "a crystal's single points in VASP, in r²SCAN+rVV10, r²SCAN, PBEsol and the LDA, with Bader's charges by critic2, 2 runs (12 atoms): 239 to 288 s each on 8 vCPUs (AMD EPYC).", "a crystal's one-shot HSE06 single point in VASP, after one in r²SCAN+rVV10, 3 runs (12 atoms): 135 to 173 s each on 8 vCPUs (AMD EPYC).", "a crystal's HSE06 single point in VASP, after one in r²SCAN+rVV10 (12 atoms): 555 s on 16 vCPUs (AMD EPYC).", "a crystal's HSE06 single point in VASP, after one in r²SCAN+rVV10, 2 runs (12 atoms): 583 to 947 s each on 32 vCPUs (AMD EPYC).", "a crystal's r²SCAN+rVV10 relaxation in VASP, with steps from PET-MAD, 3 runs (12 to 24 atoms): 415 to 482 s each on 16 vCPUs (AMD EPYC).", "a crystal's single points in VASP, in r²SCAN+rVV10, r²SCAN, PBEsol and the LDA, with Bader's charges by critic2 (12 atoms): 176 s on 16 vCPUs (AMD EPYC).", "a molecule's r²SCAN+rVV10 relaxation in VASP, and its single points in the other functionals (2 atoms): 239 s on 16 vCPUs (AMD EPYC)."]}